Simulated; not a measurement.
{"reaction": "MoCl5 + NH3 → MoCl4(NH2) + HCl", "what": "Exchange of Cl in molybdenum pentachloride with NH3, in the gas", "ligands": {"NH2": "amido"}, "about": "Each species is calculated as one uncharged molecule in vacuum, in its lowest form found, whatever its form in a real solid, liquid or vapour. Molecules are chosen to fill series, and some have never been made.", "series": ["Exchange of Cl in MCl5 with NH3, in the gas", "Exchange of X in MoX5 with NH3, in the gas", "Exchange of Cl in MoCl5 with a co-reactant, in the gas"], "method": {"program": "The DFT code, in Gaussian basis sets, with all electrons and scalar relativity (X2C).", "structures": "Shapes, conformers and spins were searched with the learned potential OrbMol-v2. The lowest few of each spin were then relaxed in PBE0-D3(BJ), which also gave the harmonic vibrations. That used x2c-TZVPPall on C and H, and the energies' basis on other atoms.", "energies": "Single points on those structures, each with a search for lower electronic states, in x2c-TZVPPall (quadruple zeta from K on) with added diffuse functions, and with no counterpoise correction. Open shells are unrestricted, and so is a singlet where that lowers it. Each species has the spin that is lowest in ωB97M-V, which is the main method. ωB97M(2) is a double hybrid. Its second-order term can fail badly for a partly filled d shell, above all in the first row.", "CCSD(T)": "On restricted Hartree–Fock orbitals, in x2c-TZVPPall, plus MP2's change on going to x2c-QZVPPall with added diffuse functions. Hf to Hg instead have cc-pwCVTZ-PP and cc-pwCVQZ-PP, with core potentials. The valence is correlated, with any shells just under it, and the rest is frozen. It isn't extrapolated to a complete basis.", "thermal_terms": "An ideal gas at 1 bar, of rigid rotors with PBE0-D3(BJ)'s unscaled harmonic vibrations. The entropy of modes under about 100 cm⁻¹ is damped by Grimme's formula. Only one conformer counts, so entropies and free energies of floppy molecules are rough. All the methods share these terms, and the spin–orbit shift.", "charges_and_bond_orders": "Intrinsic charges and spin populations come from the DFT code's own form of intrinsic atomic orbitals, and bond orders are Wiberg–Mayer indices in similar orbitals.", "spin_orbit_coupling": "Its shift is that of self-consistent two-component PBE0, in a triple-zeta basis with spin–orbit core potentials on heavy atoms. A light degenerate radical has its first-order lowering instead, and a free F, Cl or Br atom has its hydride's shift plus that lowering (an atom's from the DFT code's built-in PBE atom)."}, "check_against_measurements": "This reaction counts as unchecked, as the check had too few cases like it. On 30 measured exchange enthalpies (nearly all the mean, per ligand, of replacing all of a centre's halides, methyls or hydrides with HF or water), ωB97M-V is off by a mean of 5 kJ/mol (11%), and passes the marks that were set beforehand.", "check_of_the_search": "Of 139 random reactions that were searched again, with 2.5 times the effort and other random starts, 0 of 263 species and 2 of 32 saddles came out over 4 kJ/mol lower. The largest fall in a barrier was 41 kJ/mol (13%). The reaction enthalpies moved by a mean of 0.1 kJ/mol (0.04%). That leaves out 1 whose repeat hadn't ended.", "products_less_reactants": {"enthalpy_at_298_K_kJ_per_mol": {"ωB97M-V": -22.2, "PBE0-D3(BJ)": -15.8, "r²SCAN-D4": -12.8, "ωB97M(2)": -19.5, "CCSD(T)": -24.9}, "agreement": "The 5 values agree on its sign. They span 12 kJ/mol, or 55% of ωB97M-V's.", "its_parts_kJ_per_mol": {"ωB97M-V electronic energy": -15.5, "spin–orbit shift": 1.3, "PBE0-D3(BJ) zero-point energy": -6.5, "heating to 298 K": -1.5}, "PBE0-D3(BJ)_entropy_at_298_K_J_per_mol_K": -3, "ωB97M-V_Gibbs_energy_at_1_bar_kJ_per_mol": {"298 K": -21, "500 K": -21, "700 K": -22}, "D3(BJ)_dispersion's_part_of_PBE0's_value_kJ_per_mol": 0.4}, "barrier": {"path": "One step, in the reactant's spin, in which one molecule of the co-reactant binds to the centre, and passes a hydrogen to the leaving ligand's donor atom. No other mechanism was searched, and one may be faster. Any complex of the two reactants isn't calculated here. Where a Lewis acid meets a base such as NH3 or H2O, the barrier from their complex can be higher by 100 kJ/mol or more.", "search": "It's the lowest found in 16 tries with the learned potential OrbMol-v2, refined in PBE0-D3(BJ). It was followed downhill to both sides in PBE0-D3(BJ) too.", "check_against_measurements": "This kind of step is unchecked, as the check had no such case. A check on 9 measured activation energies (of β-hydride elimination from alkyls of B, Al and Ga, and of the decay of SiH4, Si2H6 and GeH4) missed its marks, as only 5 gave a saddle in PBE0. With ωB97M-V added for such saddles, 9 of the same cases give one, and ωB97M-V is off by a mean of 10 kJ/mol (6.3%), and most on Si2H6, whose saddle lies under its products. Its changes between like molecules are 83% off, and too few are clear for a verdict.", "from_the_separate_reactants_to_the_saddle_without_tunnelling": {"enthalpy_at_298_K_kJ_per_mol": {"ωB97M-V": 21.1, "PBE0-D3(BJ)": 14.8, "r²SCAN-D4": 13.5, "ωB97M(2)": 21.9, "CCSD(T)": 19.7}, "agreement": "The 5 values agree on its sign. They span 8 kJ/mol, or 40% of ωB97M-V's.", "its_parts_kJ_per_mol": {"ωB97M-V electronic energy": 30.4, "spin–orbit shift": 1.3, "PBE0-D3(BJ) zero-point energy": -5.0, "heating to 298 K": -5.5}, "PBE0-D3(BJ)_entropy_at_298_K_J_per_mol_K": -147, "ωB97M-V_Gibbs_energy_at_1_bar_kJ_per_mol": {"298 K": 65, "500 K": 96, "700 K": 127}, "D3(BJ)_dispersion's_part_of_PBE0's_value_kJ_per_mol": -13.2}, "saddle_in_PBE0-D3(BJ)": {"imaginary_wavenumber_cm⁻¹": 423, "breaking": [{"bond": "N–H", "length_Å": 1.492, "order": 0.27}, {"bond": "Mo–Cl", "length_Å": 3.058, "order": 0.17}], "forming": [{"bond": "Cl–H", "length_Å": 1.406, "order": 0.64}, {"bond": "Mo–N", "length_Å": 2.002, "order": 0.82}], "moving_hydrogen's_intrinsic_charge_e": 0.24, "centre's_intrinsic_charge_e": 1.28, "atoms_Å": "Mo 0.000 0.000 0.000; Cl -0.578 1.677 -1.448; Cl 0.492 1.260 1.759; Cl -2.146 -0.549 0.220; Cl 2.951 0.667 -0.443; Cl 0.609 -2.027 0.874; N 0.825 -0.772 -1.653; H 2.100 -0.110 -1.248; H 0.579 -0.379 -2.549; H 1.022 -1.762 -1.681"}}, "rates": {"method": "Transition-state theory for this one path, with no tunnelling or recrossing, for a free precursor molecule in 100 Pa of the co-reactant. It's capped where the step or its reverse would outrun the collisions of hard spheres 5 Å across. Where the two bind by over about 90 kJ/mol, most of the precursor can be held as their complex, and reacts more slowly than this. It's the forward rate alone, in the high-pressure limit, so a small molecule at a reactor's pressure can be far slower, and a surface far faster. The rates aren't checked against measurements, and an error of 10 kJ/mol changes one 8-fold at 300 °C. The methods share their entropies, whose error can be tenfold too, and isn't in the spread.", "200 °C": {"log10_of_the_rate_per_s": {"ωB97M-V": -0.1, "PBE0-D3(BJ)": 0.6, "r²SCAN-D4": 0.7, "ωB97M(2)": -0.2, "CCSD(T)": 0.0}, "spread_across_methods_in_powers_of_ten": 0.9, "in_ωB97M-V": {"set_by": "the saddle", "ΔH_kJ_per_mol": 21, "log10_of_the_prefactor_of_exp(−ΔH/RT)_per_s": 2.2}}, "300 °C": {"log10_of_the_rate_per_s": {"ωB97M-V": 0.3, "PBE0-D3(BJ)": 0.9, "r²SCAN-D4": 1.0, "ωB97M(2)": 0.2, "CCSD(T)": 0.4}, "spread_across_methods_in_powers_of_ten": 0.8, "in_ωB97M-V": {"set_by": "the saddle", "ΔH_kJ_per_mol": 22, "log10_of_the_prefactor_of_exp(−ΔH/RT)_per_s": 2.3}}, "400 °C": {"log10_of_the_rate_per_s": {"ωB97M-V": 0.6, "PBE0-D3(BJ)": 1.1, "r²SCAN-D4": 1.2, "ωB97M(2)": 0.6, "CCSD(T)": 0.8}, "spread_across_methods_in_powers_of_ten": 0.7, "in_ωB97M-V": {"set_by": "the saddle", "ΔH_kJ_per_mol": 22, "log10_of_the_prefactor_of_exp(−ΔH/RT)_per_s": 2.4}}}, "species": [{"species": "MoCl5", "name": "molybdenum pentachloride", "formula": "Cl5Mo", "spin": "doublet", "⟨S²⟩_in_ωB97M-V": 0.757, "starts_relaxed": {"by the learned potential": 16, "by DFT, until clearly higher": 6}, "in_PBE0-D3(BJ)": {"bonds_to_the_centre": [{"ligand": "Cl", "count": 2, "distances_Å": {"Mo–Cl": 2.229}, "bond_order": 1.02, "relaxed_force_constant_N_per_m": 234, "ligand's_intrinsic_charge_e": -0.21}, {"ligand": "Cl", "count": 2, "distances_Å": {"Mo–Cl": 2.291}, "bond_order": 0.89, "relaxed_force_constant_N_per_m": 210, "ligand's_intrinsic_charge_e": -0.31}, {"ligand": "Cl", "count": 1, "distances_Å": {"Mo–Cl": 2.205}, "bond_order": 1.07, "relaxed_force_constant_N_per_m": 226, "ligand's_intrinsic_charge_e": -0.17}], "angles_degrees": {"Cl–Mo–Cl": [89, 93, 119, 121, 174]}, "centre's_charge_e": {"intrinsic": 1.2, "Bader": 2.09}, "centre's_intrinsic_spin_population": 0.89, "dipole_moment_D": 0.82, "highest_filled_level_eV": -7.73, "orbital_gap_eV": 2.44, "zero_point_energy_kJ_per_mol": 17.7, "entropy_at_298_K_J_per_mol_K": 401, "strongest_harmonic_infrared_bands_[cm⁻¹,km/mol]": [[151, 13], [180, 4], [396, 198], [429, 148], [452, 115]], "atoms_Å": "Mo 0.000 0.000 0.000; Cl -1.721 0.029 -1.417; Cl -1.262 -1.284 1.418; Cl 0.102 1.559 1.590; Cl 1.571 -1.539 -0.168; Cl 1.106 1.438 -1.401"}}, {"species": "NH3", "name": "ammonia", "formula": "H3N", "smiles": "N", "spin": "singlet"}, {"species": "MoCl4(NH2)", "name": "amidotetrachloromolybdenum", "formula": "H2Cl4MoN", "spin": "doublet", "⟨S²⟩_in_ωB97M-V": 0.756, "starts_relaxed": {"by the learned potential": 24, "by DFT, until clearly higher": 5}, "in_PBE0-D3(BJ)": {"bonds_to_the_centre": [{"ligand": "Cl", "count": 2, "distances_Å": {"Mo–Cl": 2.305}, "bond_order": 0.84, "relaxed_force_constant_N_per_m": 196, "ligand's_intrinsic_charge_e": -0.35}, {"ligand": "Cl", "count": 2, "distances_Å": {"Mo–Cl": 2.244}, "bond_order": 0.95, "relaxed_force_constant_N_per_m": 215, "ligand's_intrinsic_charge_e": -0.26}, {"ligand": "NH2", "count": 1, "distances_Å": {"Mo–N": 1.869}, "bond_order": 1.25, "relaxed_force_constant_N_per_m": 451, "ligand's_intrinsic_charge_e": -0.06}], "angles_degrees": {"Cl–Mo–Cl": [91, 129, 173], "Cl–Mo–N": [87, 115]}, "centre's_charge_e": {"intrinsic": 1.3, "Bader": 2.17}, "centre's_intrinsic_spin_population": 0.92, "dipole_moment_D": 2.47, "highest_filled_level_eV": -7.53, "orbital_gap_eV": 2.7, "zero_point_energy_kJ_per_mol": 83.8, "entropy_at_298_K_J_per_mol_K": 404, "strongest_harmonic_infrared_bands_[cm⁻¹,km/mol]": [[379, 203], [429, 144], [571, 149], [1512, 63], [3539, 82]], "atoms_Å": "Mo 0.000 0.000 0.000; Cl -1.679 1.102 -1.133; Cl -1.497 -1.107 1.252; Cl 1.057 1.932 0.426; Cl 1.737 -1.217 0.904; N 0.429 -0.803 -1.633; H -0.082 -0.604 -2.481; H 1.187 -1.465 -1.725"}}, {"species": "HCl", "name": "hydrogen chloride", "formula": "HCl", "smiles": "Cl", "spin": "singlet"}], "run_times": ["search over shapes, conformers and spins, with the learned potential OrbMol-v2, 4 runs (2 to 8 atoms): 9 to 25 s each on 4 vCPUs (AMD EPYC).", "PBE0-D3(BJ) relaxations and vibrations, in the DFT code, 4 runs (2 to 8 atoms): 4 to 2,126 s each on 4 vCPUs (AMD EPYC).", "single points in four functionals, with PBE0's charges and bond orders, in the DFT code, 4 runs (2 to 8 atoms): 8 to 185 s each on 4 vCPUs (AMD EPYC).", "PBE0 single points without and with spin–orbit coupling, in the DFT code, 5 runs (2 to 10 atoms): 3 to 179 s each on 4 vCPUs (AMD EPYC).", "CCSD(T) in a triple-zeta basis, and MP2 in a quadruple-zeta one, in the DFT code, 2 runs (6 to 8 atoms): 484 to 626 s each on 16 vCPUs (AMD EPYC).", "CCSD(T) in a triple-zeta basis, and MP2 in a quadruple-zeta one, in the DFT code, 2 runs (2 to 4 atoms): 3 s each on 4 vCPUs (AMD EPYC).", "search for the saddle point, with the learned potential OrbMol-v2 (10 atoms): 106 s on 4 vCPUs (AMD EPYC).", "PBE0-D3(BJ) saddle search and vibrations, in the DFT code (10 atoms): 1,081 s on 8 vCPUs (AMD EPYC).", "single points in four functionals, with PBE0's charges and bond orders, in the DFT code (10 atoms): 167 s on 8 vCPUs (AMD EPYC).", "CCSD(T) in a triple-zeta basis, and MP2 in a quadruple-zeta one, in the DFT code, in which at least one calculation stopped for want of memory (10 atoms): 306 s on 16 vCPUs (AMD EPYC).", "CCSD(T) in a triple-zeta basis, and MP2 in a quadruple-zeta one, in the DFT code (10 atoms): 937 s on 32 vCPUs (AMD EPYC)."]}